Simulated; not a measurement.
{"material": "PtPb₄ on InGaAs₂(001)", "family": "metallic compounds on III–V and II–VI semiconductors", "design": {"semiconductor": "InGaAs2", "face": "(001)", "contact": "PtPb4"}, "method": "Our DFT code. The contact is strained by up to 7% to fit the semiconductor's face, in up to eight orientations. For each, the learned potential PET-MAD searches where the two crystals end and how their outer atoms lie. Cells are ranked by its interface energy plus its energy for straining 1 nm of the contact. The lowest four, of those within 0.4 J/m² of the lowest, are relaxed in r²SCAN with PAW at 480 eV. Each alternates semiconductor and contact, with no vacuum and two interfaces, which are searched separately. Unless the face is polar, its barrier is the mean of the two. The electrostatic potential in the semiconductor's middle places the bulk's HSE06 band edges against r²SCAN's Fermi level, and the result is the mean over the cells. A cell's k-mesh is shifted to leave out the zone's centre and its other high-symmetry points, so that r²SCAN's narrow gap holds the Fermi level back less. VASP supplied the edges' small steps from the k-mesh to the true extrema, and the valence edge's rise by spin–orbit coupling.", "check_against_measurements": {"summary": "This method failed its comparison with measurements on such contacts. Against 47 published barriers of cleanly laid contacts on III–V crystals, nearly all pure metals and two on an antimony-covered face, it was 0.30 eV off (root mean square), and 0.19 eV too low on average. The difference between two contacts on one crystal was 0.22 eV off, which is worse than the 0.17 eV of predicting none, though the difference between two semiconductors under one metal did beat that. These compounds, the ordered alloys and interface energies are unchecked. So these values are this method's, and aren't known to be a real contact's.", "properties": {}}, "no_result": "1 of its 1 searches gave no sound cell, as atoms overlapped or sank too deep into the semiconductor, no metal was left, or their runs were lost.", "run_times": ["structure search with the learned potential PET-MAD, 2 runs (138 to 139 atoms): 558 to 824 s each on 16 vCPUs (AMD EPYC)."]}